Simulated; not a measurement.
{"material": "amorphous La₀.₆Nb₀.₄O₁.₉ on GaN", "family": "amorphous insulators on GaN and silicon carbide", "design": {"channel": "GaN", "host": "La", "guest": "Nb", "share": 0.4, "nitrogen": 0}, "what": "one cell of amorphous La₀.₆Nb₀.₄O₁.₉", "formula": "La19Nb13O61", "method": "Quenched from the melt with the learned potential PET-MAD, which also gave the vibrations, and relaxed with its cell in r²SCAN (our DFT code). The gap with vibrations is from one snapshot, so its difference from the gap at rest is noisy. A gap is at Γ. It passes over one filled level for every 20 anions, and up to as many empty ones that are spread over fewer than ten atoms. The optical permittivity is from r²SCAN in VASP.", "check_against_measurements": {"summary": "Barriers for holes were compared with 18 photoemission values from three groups, mostly of simple oxides on GaN. A change of insulator within one group's values was 0.63 eV off, against 1.03 eV for predicting no change, but among the metal oxides alone it was hardly better than predicting no change. Barriers for electrons failed the same check (1.6 eV off, no better than no change), and oxynitrides, the interface's own dipole and the other properties are unchecked.", "properties": {"barrier for holes": {"bar": "missed, with an error in a change of 0.63 eV, where 0.5 was allowed and predicting no change gives 1.03", "least_change_taken_as_resolved": "0.65 eV"}}, "failed": {"barrier for electrons": "an error in a change of 1.63 eV, against a bar of 0.50 and 1.60 for predicting no change"}}, "known_limit": "Against 12 measured cases on GaN and SiC, ten of this method's conduction edges were within about 0.8 eV, as often high as low. MgO's was about 3 eV too low, and that of an oxide of Al and Ti 1.5 eV too high. So a change in the barrier for electrons between insulators was no better than predicting none.", "caveats": ["By our own rule, a cell is partly crystallised if its cations' strongest Bragg peak is over half a perfect crystal's. Glassy ones have 0.15 to 0.4 of it, and some lie between.", "The hybrid's gaps of these glasses can miss those of real films by about 2 eV either way. Silica's is 9.9 eV against a measured 8.9 (Afanas'ev and Stesmans, 2000), and MgO's barriers on GaN are 2.3 eV for holes and 0.1 for electrons, against a measured 1.2 and 2.8 (Supardan and colleagues, 2019)."], "quench_ps": 13.8, "partly_crystallised": false, "density_g_cm3": 5.521, "optical_permittivity_zz": 4.36, "gap_ev": {"r2scan": 4.174, "hse06": 5.249, "dielectric_dependent_pbe0": 5.826, "dielectric_dependent_pbe0_with_vibrations": 5.622}, "cations": {"La": {"anions_around": 7.158, "median_bond_angstrom": 2.494}, "Nb": {"anions_around": 5.462, "median_bond_angstrom": 1.932}}, "largest_force_left_ev_angstrom": 0.251, "structure_from_learned_potential": {"lattice_angstrom": [[11.349, 0.0, 0.0], [0.0, 11.349, 0.0], [0.0, 0.0, 11.349]], "sites_fractional": [["O", 0.5841, 0.5166, 0.475], ["O", 0.294, 0.3281, 0.4804], ["O", 0.0316, 0.3981, 0.6512], ["La", 0.3303, 0.4671, 0.191], ["O", 0.8691, 0.0033, 0.9881], ["La", 0.8533, 0.4325, 0.0235], ["Nb", 0.863, 0.1735, 0.8671], ["La", 0.3353, 0.7933, 0.9437], ["O", 0.7701, 0.6057, 0.3824], ["O", 0.2661, 0.5213, 0.5745], ["O", 0.2324, 0.1589, 0.8252], ["O", 0.2111, 0.7386, 0.4979], ["O", 0.6985, 0.2178, 0.5384], ["La", 0.5286, 0.5238, 0.7969], ["Nb", 0.5614, 0.2412, 0.0161], ["O", 0.0354, 0.9031, 0.5717], ["O", 0.107, 0.882, 0.8895], ["O", 0.4142, 0.0847, 0.6241], ["O", 0.2058, 0.9816, 0.3986], ["La", 0.8396, 0.7671, 0.2503], ["La", 0.0635, 0.557, 0.4917], ["O", 0.9428, 0.224, 0.9993], ["O", 0.2855, 0.8316, 0.7139], ["O", 0.2078, 0.3911, 0.8979], ["O", 0.2324, 0.6075, 0.036], ["O", 0.9894, 0.7266, 0.3883], ["O", 0.5049, 0.6696, 0.9532], ["Nb", 0.2783, 0.6707, 0.6621], ["O", 0.8691, 0.659, 0.5921], ["O", 0.4787, 0.8969, 0.8489], ["La", 0.9079, 0.1051, 0.1893], ["O", 0.0131, 0.9347, 0.2888], ["O", 0.1492, 0.4902, 0.3176], ["O", 0.3704, 0.582, 0.374], ["O", 0.9391, 0.0851, 0.7488], ["Nb", 0.9564, 0.8661, 0.9484], ["Nb", 0.3455, 0.7444, 0.3443], ["O", 0.5531, 0.0766, 0.0558], ["O", 0.1198, 0.6208, 0.7387], ["O", 0.7697, 0.5805, 0.1528], ["Nb", 0.1672, 0.5459, 0.9004], ["O", 0.5336, 0.3123, 0.8674], ["O", 0.4674, 0.3677, 0.3468], ["O", 0.9184, 0.3597, 0.1946], ["Nb", 0.6247, 0.6319, 0.0654], ["La", 0.1644, 0.0082, 0.7162], ["Nb", 0.4153, 0.4474, 0.4864], ["O", 0.5389, 0.5304, 0.1624], ["O", 0.696, 0.5466, 0.9353], ["Nb", 0.7061, 0.1079, 0.4095], ["La", 0.4877, 0.888, 0.6359], ["Nb", 0.0552, 0.3531, 0.2816], ["O", 0.7337, 0.9775, 0.2737], ["La", 0.2269, 0.3228, 0.687], ["La", 0.3345, 0.1383, 0.4356], ["La", 0.9573, 0.2247, 0.5398], ["O", 0.6621, 0.9839, 0.7051], ["O", 0.4291, 0.7546, 0.2061], ["La", 0.6747, 0.4313, 0.2988], ["O", 0.9522, 0.775, 0.0787], ["La", 0.8982, 0.5292, 0.7458], ["Nb", 0.1969, 0.9757, 0.2133], ["O", 0.6619, 0.7954, 0.1023], ["Nb", 0.0889, 0.8558, 0.4243], ["La", 0.2339, 0.1948, 0.019], ["La", 0.6564, 0.9362, 0.9157], ["La", 0.5743, 0.1936, 0.695], ["O", 0.9618, 0.3957, 0.4238], ["O", 0.0977, 0.0595, 0.1108], ["O", 0.1752, 0.331, 0.1577], ["O", 0.0018, 0.5433, 0.9287], ["La", 0.5294, 0.9463, 0.2217], ["O", 0.6629, 0.7826, 0.5476], ["O", 0.1442, 0.1657, 0.587], ["Nb", 0.7067, 0.6256, 0.5339], ["O", 0.311, 0.0953, 0.2311], ["O", 0.4432, 0.6665, 0.6386], ["O", 0.2967, 0.9233, 0.0922], ["O", 0.0472, 0.1962, 0.3366], ["La", 0.8335, 0.8892, 0.6319], ["O", 0.6977, 0.5365, 0.6798], ["O", 0.2032, 0.8, 0.2726], ["O", 0.6982, 0.1456, 0.8876], ["O", 0.5438, 0.0742, 0.3896], ["O", 0.7616, 0.2196, 0.307], ["O", 0.4203, 0.2938, 0.0797], ["O", 0.8398, 0.3242, 0.8085], ["O", 0.4591, 0.3828, 0.6384], ["O", 0.6798, 0.3179, 0.0935], ["O", 0.3201, 0.6007, 0.8185], ["O", 0.8378, 0.0357, 0.4839], ["O", 0.4319, 0.8599, 0.417], ["O", 0.8484, 0.8111, 0.8359]]}, "structure_after_r2scan": {"lattice_angstrom": [[11.07, 0.605, 0.129], [0.605, 10.885, -0.228], [0.129, -0.228, 12.081]], "sites_fractional": [["O", 0.6037, 0.4894, 0.4817], ["O", 0.3305, 0.3187, 0.4906], ["O", 0.0314, 0.3971, 0.6231], ["La", 0.3261, 0.5065, 0.2022], ["O", 0.8926, 0.9831, 0.9689], ["La", 0.8842, 0.435, 0.0298], ["Nb", 0.88, 0.1647, 0.8675], ["La", 0.3307, 0.799, 0.9444], ["O", 0.7534, 0.6164, 0.3842], ["O", 0.2661, 0.5246, 0.5745], ["O", 0.1915, 0.1529, 0.8146], ["O", 0.1792, 0.7627, 0.5252], ["O", 0.7506, 0.1267, 0.5467], ["La", 0.5331, 0.5283, 0.7901], ["Nb", 0.5469, 0.268, 0.007], ["O", 0.9982, 0.9673, 0.5211], ["O", 0.115, 0.7873, 0.9148], ["O", 0.4272, 0.1158, 0.642], ["O", 0.2209, 0.9602, 0.3875], ["La", 0.8131, 0.7665, 0.2608], ["La", 0.0666, 0.5571, 0.4897], ["O", 0.9644, 0.2119, 0.9952], ["O", 0.272, 0.8411, 0.7389], ["O", 0.1689, 0.4052, 0.8731], ["O", 0.2349, 0.5993, 0.0319], ["O", 0.9905, 0.7297, 0.3772], ["O", 0.4846, 0.6405, 0.9645], ["Nb", 0.261, 0.6795, 0.6668], ["O", 0.8736, 0.6505, 0.5834], ["O", 0.4897, 0.8819, 0.8679], ["La", 0.9147, 0.1005, 0.1666], ["O", 0.0297, 0.9457, 0.2729], ["O", 0.1583, 0.4706, 0.3189], ["O", 0.3799, 0.6125, 0.407], ["O", 0.9333, 0.0569, 0.7454], ["Nb", 0.9499, 0.8095, 0.9503], ["Nb", 0.3534, 0.7849, 0.3932], ["O", 0.5391, 0.0986, 0.0309], ["O", 0.1067, 0.6278, 0.7289], ["O", 0.7653, 0.5792, 0.1536], ["Nb", 0.1598, 0.5744, 0.901], ["O", 0.5241, 0.3255, 0.862], ["O", 0.4676, 0.3939, 0.3381], ["O", 0.8881, 0.3428, 0.2003], ["Nb", 0.6207, 0.631, 0.0589], ["La", 0.1405, 0.009, 0.6888], ["Nb", 0.4278, 0.4528, 0.4883], ["O", 0.5306, 0.559, 0.1713], ["O", 0.7121, 0.5451, 0.9371], ["Nb", 0.7229, 0.063, 0.3959], ["La", 0.4796, 0.8935, 0.6762], ["Nb", 0.0435, 0.358, 0.2698], ["O", 0.7416, 0.9901, 0.2333], ["La", 0.2359, 0.3216, 0.6788], ["La", 0.3479, 0.1131, 0.4513], ["La", 0.9622, 0.226, 0.5054], ["O", 0.6604, 0.9844, 0.7252], ["O", 0.4822, 0.82, 0.3095], ["La", 0.676, 0.4423, 0.2858], ["O", 0.922, 0.7739, 0.093], ["La", 0.9032, 0.5334, 0.749], ["Nb", 0.2172, 0.9698, 0.2154], ["O", 0.6372, 0.801, 0.0812], ["Nb", 0.0753, 0.8643, 0.407], ["La", 0.1981, 0.2242, 0.9945], ["La", 0.6693, 0.9435, 0.9144], ["La", 0.5948, 0.2002, 0.6874], ["O", 0.9488, 0.4078, 0.4054], ["O", 0.1311, 0.0538, 0.1038], ["O", 0.1046, 0.3773, 0.1175], ["O", 0.9846, 0.5958, 0.9299], ["La", 0.5231, 0.9804, 0.1932], ["O", 0.6455, 0.7682, 0.5825], ["O", 0.1593, 0.1621, 0.5699], ["Nb", 0.7113, 0.6131, 0.5377], ["O", 0.3268, 0.0857, 0.2462], ["O", 0.4329, 0.6612, 0.6482], ["O", 0.3384, 0.8869, 0.1213], ["O", 0.0822, 0.2003, 0.3128], ["La", 0.8231, 0.8905, 0.6252], ["O", 0.712, 0.52, 0.674], ["O", 0.2276, 0.7743, 0.2821], ["O", 0.7144, 0.1588, 0.8899], ["O", 0.5564, 0.0915, 0.3753], ["O", 0.8261, 0.1777, 0.3462], ["O", 0.3955, 0.3281, 0.0699], ["O", 0.8724, 0.3245, 0.82], ["O", 0.4761, 0.3898, 0.6381], ["O", 0.6679, 0.3261, 0.0886], ["O", 0.3083, 0.6044, 0.8149], ["O", 0.7741, 0.9006, 0.4332], ["O", 0.3815, 0.893, 0.5133], ["O", 0.8405, 0.7866, 0.832]]}, "run_times": ["r²SCAN and HSE06 on the channel's crystal in our DFT code (4 atoms): 11 s on 16 vCPUs (Intel Xeon).", "melt, quench and vibrations of the glass with PET-MAD, 6 runs (93 atoms): 1,767 to 1,867 s each on 4 vCPUs (AMD EPYC).", "r²SCAN relaxation of the glass in our DFT code, 6 runs (93 atoms): 108 to 1,068 s each on 16 vCPUs (AMD EPYC, Intel Xeon).", "levels of the glass in our DFT code, once with HSE06 and twice with dielectric-dependent PBE0, 6 runs (93 atoms): 224 to 519 s each on 16 vCPUs (AMD EPYC, Intel Xeon).", "melt and quench of the insulator on the channel with PET-MAD, 10 runs (276 atoms): 713 to 1,403 s each on 16 vCPUs (AMD EPYC, Intel Xeon).", "r²SCAN relaxation of the stack in our DFT code, 10 runs (366 atoms): 435 to 1,606 s each on 16 vCPUs (AMD EPYC, Intel Xeon)."]}